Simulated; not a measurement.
{"series": "Guests making the same hops into vacancies of amorphous Ta₃₆Si₁₄N₅₀, in which only the guest changes", "guest": "Ir", "host": "amorphous Ta₃₆Si₁₄N₅₀", "what": "One Ir atom on a site of Ta, hopping into a vacancy of that site's element beside it. A real glass needn't diffuse by vacancies, which can close up, above all when it's warm.", "method": "Plane-wave PAW DFT in our DFT code, in neutral cells at the host's own lattice, with a Gaussian smearing of 0.1 eV and no vibrational terms. r²SCAN relaxed the atoms to about 0.025 eV/Å, and ran climbing-image elastic bands to 0.06, at the one k-point (¼, ¼, ¼) and without the program's default test that a top has only one unstable direction. Its energies are single points with a search for lower electronic states, on a shifted 2×2×2 mesh, with a smooth cutoff centred on 570 eV, and are extrapolated to no smearing. PBEsol and RPBE have the same structures, scaled to the host's volume in that functional, with no relaxation or search of their own, so a very low barrier can come out negative. They start from r²SCAN's state, or for a foreign guest from V to Ni afresh, with a moment on it.", "search": "The learned potential PET-MAD-S 1.6 tried 24 random vacancies, each with up to three of its nearest like atoms. 20 stayed open at both ends of a hop with a barrier, and each took its easiest such hop. r²SCAN ran 12 of them for the host's own atom, and these are among those that it confirmed. So they aren't a fair sample of all its sites, and probably favour that atom over a guest. A guest starts from that atom's band. The potential also relaxed three bowed paths for it, and r²SCAN ran the lowest that went another way, if that was about as low. Other neighbours' hops, and the vacancy's way back round the guest, weren't tried.", "definitions": "The substitution energy is that of exchanging a host atom for the guest, with both elements as reservoirs. It and the binding count from any lower state to which the host relaxed once its atom was put back (host_settled_by_eV). A vacancy's formation energy is against its own element too. The binding is positive where the guest makes the vacancy cheaper to form. The barrier is the path's top over its start. The activation over the host's own atom is the guest's barrier, less that atom's on the same hop and less the binding. An element's reference is its crystal, relaxed in each functional: face-centred cubic Ir; body-centred cubic Ta. A rate is (kT/h) exp(−barrier/kT), with that prefactor assumed, for a guest that is already at the start. It ignores the hop back, and so is no rate of diffusion. Neighbours lie within 0.45 Å of the sum of the two covalent radii. Charges and volumes are Bader's, and are null where the program warned of unstable basins at or beside the guest, and for Be, whose charges proved erratic. Moments are Hirshfeld's, and in a host that is otherwise no magnet a small one on the cell alone may be an artefact. atoms_near lists those within 3.6 Å of the guest, by their x, y and z from it in Å. band is at the one k-point, and gives each image's distance of the guest from its start in Å, and its energy in eV. Of the other bands, an unfinished one was usually stopped as too high, so its top is no saddle, and one to no well ends under 0.05 eV below its top. band's_warnings are the program's own codes. estimated_change_at_a_relaxed_volume_eV comes from the pressures and the bulk modulus, and isn't included in any value.", "lab_check": "This sort of host hasn't been checked. In metallic glasses, changes between guests in the main method's mean activation over the host's own atom missed those in measured activation energies of diffusion by 105% of their size.", "known_errors": "Sites differ, and one guest's barriers in one host scatter by a median 60% of their mean. A missed path leaves a barrier too high. Twice as many bowed paths from another seed moved 48 barriers by a mean of 0.000 eV (0.0% of their mean size). Going from the one k-point to the mesh moved 1309 barriers of voids and vacancies by a mean of 0.05 eV (5% of their mean size), and a 3×3×3 mesh then moved 16 voids' barriers by a mean of 0.02 eV (1% of their mean size). VASP's r²SCAN, on the same structures, differed from 23 barriers by a mean of 0.005 eV (0.5% of their mean size). The test of a top's order left 13 voids' barriers unchanged, 12 of them in metallic glasses. Three more, in trial cells of nitrides, gave no comparison, as the repeat found a lower start. No larger cell was tried.", "the_host": {"cells": "3 periodic cells with no surface, chosen from four or five for a low energy and no strong Bragg peak, though so small a cell can be partly ordered or demixed. Learned potentials quenched them from the melt (NEP89, under 1 GPa, at about 500 K/ps; PET-MAD-S 1.6 at about 200 K/ps), with springs to keep hot anions from pairing. The learned PET-MAD-S 1.6 annealed each briefly and kept whichever of 320 or more local disturbances, swaps of unlike atoms among them, lowered it, and r²SCAN relaxed it to about zero stress. Such a glass can still settle further, and a deposited film can be more porous, less pure or crystalline.", "atoms_in_a_cell": {"N": 56, "Si": 16, "Ta": 40}, "in_r²SCAN_without_spin": {"density_g_cm3": 10.23, "one_cell's_rough_bulk_modulus_GPa": 190, "states_at_the_Fermi_level_per_eV_and_atom": 0.2}}, "over_the_hops": {"on_Ta_sites": {"substitution_energy_eV": {"count": 1, "mean": {"r²SCAN": 1.57, "PBEsol": 1.63, "RPBE": 1.53}, "methods'_agreement_beyond_0.05_eV": {"on_each_member's_sign": {"agree": 1, "disagree": 0}}}, "binding_to_the_vacancy_eV": {"count": 1, "mean": {"r²SCAN": 0.07, "PBEsol": -0.04, "RPBE": 0.0}, "methods'_agreement_beyond_0.05_eV": {"on_each_member's_sign": {"agree": 0, "disagree": 0, "too_close_to_tell": 1}}}, "barrier_eV": {"count": 1, "mean": {"r²SCAN": 1.92, "PBEsol": 1.81, "RPBE": 1.54}, "methods'_agreement_beyond_0.05_eV": {"on_each_member's_sign": {"agree": 1, "disagree": 0}}}, "activation_over_the_host's_own_atom_eV": {"count": 1, "mean": {"r²SCAN": 0.84, "PBEsol": 0.86, "RPBE": 0.52}, "methods'_agreement_beyond_0.05_eV": {"on_each_member's_sign": {"agree": 1, "disagree": 0}}}}}, "hops": [{"hop": 1, "cell": 2, "between_sites_of": "Ta", "doubts": ["Some of these results are doubtful; see the notes after them."], "barrier_eV": {"r²SCAN": 1.92, "PBEsol": 1.81, "RPBE": 1.54}, "end_over_start_eV": {"r²SCAN": 1.86, "PBEsol": 1.79, "RPBE": 1.46}, "substitution_energy_eV": {"r²SCAN": 1.57, "PBEsol": 1.63, "RPBE": 1.53}, "binding_to_the_vacancy_eV": {"r²SCAN": 0.07, "PBEsol": -0.04, "RPBE": 0.0}, "activation_over_the_host's_own_atom_eV": {"r²SCAN": 0.84, "PBEsol": 0.86, "RPBE": 0.52}, "barrier_of_the_host's_own_atom_eV": {"r²SCAN": 1.01, "PBEsol": 0.99, "RPBE": 1.01}, "vacancy's_formation_energy_with_no_guest_eV": {"r²SCAN": 2.25, "PBEsol": 2.56, "RPBE": 1.8}, "log10_of_the_hop's_rate_per_s": {"100 °C": {"r²SCAN": -13.0, "PBEsol": -11.5, "RPBE": -7.9, "spread": 5.1}, "400 °C": {"r²SCAN": -1.2, "PBEsol": -0.4, "RPBE": 1.6, "spread": 2.8}}, "in_r²SCAN": {"with_no_vacancy": {"distance_from_the_site_Å": 0.2, "neighbours": {"N": {"count": 5, "shortest_Å": 2.08, "mean_Å": 2.14}, "Ta": {"count": 7, "shortest_Å": 2.68, "mean_Å": 3.01}}, "charge_e": 0.45, "volume_Å³": 14.7, "moment_μB": 0.0}, "at_the_start": {"neighbours": {"N": {"count": 3, "shortest_Å": 2.1, "mean_Å": 2.13}, "Si": {"count": 1, "shortest_Å": 2.32, "mean_Å": 2.32}, "Ta": {"count": 7, "shortest_Å": 2.85, "mean_Å": 3.15}}, "charge_e": -0.47, "volume_Å³": 20.2, "moment_μB": 0.0, "atoms_near": "N -0.56 1.08 -1.71; N 1.05 -1.48 1.07; N -1.12 -1.66 -0.86; Si -0.65 1.84 1.25; Ta 2.17 1.60 0.93; N 1.38 -1.09 -2.27; Ta -2.20 -0.15 -1.88; Ta 0.24 2.91 -1.20; Ta 2.73 0.27 -1.60; Ta -2.98 0.00 1.14; N -1.83 1.22 2.33; N 2.11 2.20 -1.03; Si 0.49 -3.08 0.97; Ta 2.71 -0.88 1.75; N -1.43 3.05 0.08; N 0.72 2.72 1.89; Ta -0.02 -2.40 -2.42"}, "at_the_top": {"neighbours": {"N": {"count": 4, "shortest_Å": 1.97, "mean_Å": 2.13}, "Si": {"count": 1, "shortest_Å": 2.93, "mean_Å": 2.93}, "Ta": {"count": 3, "shortest_Å": 2.64, "mean_Å": 2.69}}, "charge_e": 0.39, "volume_Å³": 16.8, "moment_μB": 0.0, "atoms_near": "N -0.29 1.69 -0.97; N 0.08 -2.06 -0.01; N 0.36 0.36 2.05; N 2.08 -0.77 -0.82; Ta -2.20 1.14 -0.92; Ta -1.95 -1.85 0.27; Ta -1.64 0.81 2.02; Si 1.44 -2.31 -1.08; N -0.41 -0.69 -2.94; N 2.66 1.37 0.85; N -1.68 -1.29 2.29; Si 1.74 1.37 2.33; Si -0.32 3.39 -0.75"}, "moving_most_across_the_top": "N, 2.0 Å from the guest", "at_the_end": {"neighbours": {"N": {"count": 3, "shortest_Å": 1.91, "mean_Å": 2.05}, "Ta": {"count": 3, "shortest_Å": 2.64, "mean_Å": 2.68}}, "charge_e": 0.3, "volume_Å³": 18.0, "moment_μB": 0.0}, "jump_Å": 2.49, "neighbours_left_behind": 10, "other_atoms_that_moved_over_1_Å": ["N 1.6"], "band": [[0.0, 0.0], [0.1, 0.55], [0.7, 1.36], [1.1, 1.37], [1.8, 0.82], [2.2, 0.7], [2.5, 0.78], [2.6, 1.47], [2.5, 1.72], [2.5, 1.84], [2.5, 1.82]], "other_bands'_tops_eV": ["2.22"], "moved_with_spin": false, "rise_in_the_cell's_pressure_from_start_to_top_GPa": 1.36, "estimated_change_at_a_relaxed_volume_eV": {"barrier": 0.01}}, "notes_on_the_results": {"doubts": ["The end lies under 0.05 eV below the top, on the band or in the single points, so the guest may fall straight back.", "At the start, a host atom lies over 1 Å from its place in the hop of the host's own atom."]}}], "run_times": ["r²SCAN relaxations and elastic bands in our DFT code, for a hop into a vacancy, 2 runs (111 atoms): 35 to 221 s each on one H200.", "searches for lower electronic states, and single points in r²SCAN, PBEsol and RPBE, in our DFT code, 6 runs (111 to 112 atoms): 46 to 130 s each on one H200.", "a search for paths on the learned potential PET-MAD-S 1.6 (111 atoms): 1,311 s on 4 vCPUs (AMD EPYC).", "r²SCAN relaxations in our DFT code, of a guest on the host's site (112 atoms): 331 s on 8 vCPUs (AMD EPYC).", "r²SCAN relaxation of an element's crystal in our DFT code, 2 runs (1 atoms): 9 to 21 s each on 8 vCPUs (AMD EPYC).", "PBEsol relaxation of an element's crystal in our DFT code, 2 runs (1 atoms): 7 to 16 s each on 8 vCPUs (AMD EPYC).", "RPBE relaxation of an element's crystal in our DFT code, 2 runs (1 atoms): 7 to 20 s each on 8 vCPUs (AMD EPYC)."]}